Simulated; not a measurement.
{"formula": "Tl3Cd2NiF9", "space_group": "P-3m1", "property": "magnetic ground state among collinear orders", "method": {"name": "r²SCAN+U (U = 2.4 eV on Ni)", "program": "dft", "known_error": "On oxides and halides with a U in our tests, it told rightly whether a magnet has a net moment or is an antiferromagnet in 158 of 184, missed measured ordered moments by 0.3 μB on average, and gave an order to 10 of 11 that really have none. Its competing phases and elements may have used any of our builds. Put on one zero, their energies agreed within 0.13 meV per atom in nine of ten, but about one magnetic run in fifty ended in another state."}, "notes": ["The moments are spins alone, and a site's is that within a sphere whose radius is about 0.4 of its atom's shortest bond.", "The values with spin–orbit coupling rest on a further run, with no atom moved and the spins started along c. All the others leave it out.", "In our tests on five chlorides and bromides, the gap in r²SCAN with a U was up to 1.5 eV too narrow. We have tested no fluoride, whose gap may be several eV too narrow.", "With spin–orbit coupling a gap in r²SCAN+U is usually too narrow, so it needn't be nearer the real one than the gap without.", "The nearest spins form triangles, whose three spins can't all be opposed. So a non-collinear order, which this search leaves out, may be lower."], "caution": "Some of these results are doubtful; see the notes after them.", "structure": {"cell": {"a": 6.066, "c": 7.445}, "sites": [["Tl", "1a", 0, 0, 0], ["Tl", "2d", "1/3", "2/3", 0.3324], ["Cd", "2d", "1/3", "2/3", 0.8195], ["Ni", "1b", 0, 0, 0.5], ["F", "3e", 0.5, 0, 0], ["F", "6i", 0.1572, 0.8428, 0.6549]], "relaxed_in": "r²SCAN+U (U = 2.4 eV on Ni)", "starting_structure": "a calculated one from the Alexandria database"}, "values": {"magnetic_order": "antiferromagnetic", "kind_of_order_is_decided_in_this_method": true, "net_moment_μB_per_formula_unit": 0.0, "site_moments_μB": {"Ni": [1.75, -1.75]}, "with_spin_orbit": {"sizes_of_spin_moments_μB": {"Ni": 1.75}}, "without_it_on_the_same_k_points": {"sizes_of_spin_moments_μB": {"Ni": 1.75}}, "list_of_orders": [{"order": "the ground state's order (spins opposed in 2/3 of the Ni–Ni pairs at 6.07 Å and all at 7.44 Å)", "energy_meV_per_magnetic_atom": -1.9}, {"order": "spins opposed in 2/3 of the Ni–Ni pairs at 6.07 Å and none at 7.44 Å", "energy_meV_per_magnetic_atom": -1.9}, {"order": "spins opposed in none of the Ni–Ni pairs at 6.07 Å and all at 7.44 Å", "energy_meV_per_magnetic_atom": -0.1}, {"order": "parallel spins", "energy_meV_per_magnetic_atom": 0}]}, "ground_state": {"method": "r²SCAN+U", "program": "dft", "energy_above_hull_meV_per_atom": 0}, "notes_on_the_results": {"notes": ["By their coarse meshes of k-points, the list's energies can be several meV off.", "Spins are opposed in 2/3 of the Ni–Ni pairs at 6.07 Å and in all at 7.44 Å. The spins form alternating (011) layers, 4.3 Å apart. With its spins parallel, the net moment is 2.00 μB per formula unit, which counts the spin outside the spheres too.", "This is the lowest state found from five collinear starts. The list's distances and energies, per Ni, are from rougher runs with fewer k-points, on the structure relaxed from parallel spins. With the full k-points, and relaxed only where that promised a gain, this state lies 1.9 meV per Ni below parallel spins. Relaxing this order promised next to no gain, so its structure is the one to which the parallel start relaxed. The list leaves out the state without moments, which lies at +2915.", "The ground state's band edges weren't searched for again with spin–orbit coupling, so its gap with that may be too wide."]}}